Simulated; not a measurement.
{"formula": "Ti4PtIn", "space_group": "C2/m", "property": "orbital make-up of the electronic states", "method": {"name": "r²SCAN, with Löwdin's projections of the states", "program": "our DFT code", "known_error": "In our tests on 61 crystals, our DFT code and VASP agreed within 0.05 eV on a centre and 1 point on a share nine times in ten, but another choice of orbitals often changes a share by 10 to 60% of itself, and typically moves a centre by 0.1 eV, or by 0.3 for an early metal's d and 0.7 for a metal's p."}, "notes": ["Our DFT code projects the states on free atoms' orbitals, made orthogonal by Löwdin's method, and our own script averages over energy, so counts and shares are approximate.", "A shell's centre is the mean energy of the middle 80% of its filled states, over all its element's atoms, and its marks are the means around their 10% and 90% points. Its count includes its share of the bonds, so a formally empty shell has one too.", "Energies are from the Fermi level, and states are counted down to −12 eV, or −17 for Ti 3d, In 5s and In 5p. A shell may have gaps between its marks, so its centre is a mean and needn't be a level. Weight in a distant band can pull a mark far out, and the centre too.", "Densities of states are of both spins, and are converged to about 5%, except beside narrow peaks and in dips. Those at the Fermi level are averaged over about 0.1 eV, so beside a steep edge they take in its tail.", "The rest of the states lies in shells that aren't named, such as most elements' outer s, or in no orbital, as between the atoms. Most metals' empty p shells aren't projected on, so their neighbours' counts and shares take in part of that weight.", "These states are calculated without spin–orbit coupling, which would split In 5p and Pt 5d."], "values": {"filled_shells": {"Ti 3d": {"electrons_per_atom": 2.9, "centre_eV": -1.47, "lower_mark_eV": -4.2, "upper_mark_eV": -0.4}, "Pt 5d": {"electrons_per_atom": 8.9, "centre_eV": -4.16, "lower_mark_eV": -4.9, "upper_mark_eV": -2.4}, "In 5s": {"electrons_per_atom": 1.2, "centre_eV": -6.32, "lower_mark_eV": -8.2, "upper_mark_eV": -2.4}, "In 5p": {"electrons_per_atom": 2.7, "centre_eV": -2.82, "lower_mark_eV": -5.9, "upper_mark_eV": -0.6}}, "states_at_the_fermi_level_per_eV_per_atom": 0.66, "mean_states_per_eV_per_atom_in_ranges_from_the_fermi_level": {"−1.5 to 0 eV": 1.08, "−0.3 to 0 eV": 0.7, "0 to 0.3 eV": 0.7, "0 to 1.5 eV": 1.25}, "shares_at_the_fermi_level_percent": {"Ti 3d": 73, "Pt 5d": 8, "In 5p": 6, "In 5s": 1, "the rest": 11}, "states_at_the_fermi_level_per_eV_per_atom_of_its_element": {"Ti 3d": 0.73, "Pt 5d": 0.34, "In 5s": 0.046, "In 5p": 0.25}}, "structure": {"cell": {"a": 10.312, "b": 3.248, "c": 6.431, "beta": 107.89}, "sites": [["Ti", "4i", 0.3289, 0, 0.6781], ["Ti", "4i", 0.336, 0, 0.152], ["Pt", "2a", 0, 0, 0], ["In", "2c", 0, 0, 0.5]], "relaxed_in": "r²SCAN", "starting_structure": "a calculated one from the Alexandria database"}, "ground_state": {"method": "r²SCAN", "program": "our DFT code", "energy_above_hull_meV_per_atom": 102, "magnetic_order": "none"}, "notes_on_the_results": {"notes": ["Within 1.5 eV of the Fermi level the density of states, per eV and atom and averaged over about 0.1 eV, is highest (2.13) at −0.85 eV. It stays above half of that from −1.18 to −0.68 eV. Within 1.5 eV of the Fermi level it is lowest (0.65) at −0.35 eV."]}, "run_times": {"this_property": ["Our DFT code, r²SCAN single point with density of states (6 atoms, 864 k-points, 4,851-point k-mesh for the density of states): 45 s on 16 vCPUs (Intel Xeon)."]}}